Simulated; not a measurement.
{"series": "Ir(MeCp)(chd)* → Ir(MeCp)* + chd* (MeCp is methylcyclopentadienyl, C6H7) (chd is 1,3-cyclohexadiene, C6H8) on Ir(211)", "what_changes": "the layer that covers the face", "about": "These values are gathered from the members' own records, and the series may have further members that aren't given here. A pair of members is compared in the methods that have both. The methods disagree on it if two put it in opposite orders, each by more than any stated margin, and it's otherwise too close to tell if one is within that margin. Signs are counted likewise. A percentage is null where the mean size is within the margin. Agreement between methods doesn't show that they're right.", "quantities": [{"quantity": "the top above the free molecule, in eV", "methods_and_checks": ["Plane-wave PAW DFT. rev-vdW-DF2 made the structures and vibrations, from starts that learned potentials proposed, and r²SCAN+rVV10, optB88-vdW and RPBE are single points on those structures. optB88-vdW is close kin to rev-vdW-DF2, so their agreement shows little. RPBE has no dispersion, so it binds large fragments too weakly, to the slab and to each other. A star marks what is adsorbed. Energies are electronic, with no zero-point energy unless they say so. PET-MAD ran with D3 dispersion. A covered cell keeps its whole layer, and no barrier to getting through that is counted. Against 15 barriers of small molecules on Ru, Rh, Ir and NiAl, derived from measurements (three are those of functionals that match molecular beams, one of them RPBE), the mean absolute error was 0.41 eV (46% of the mean size) in rev-vdW-DF2, 0.50 (55%) in r²SCAN+rVV10, 0.35 (39%) in optB88-vdW and 0.16 (18%) in RPBE. On average rev-vdW-DF2 put the 7 from the gas 0.56 eV (77%) too low, the 5 splittings on the surface 0.29 eV (31%) too low and the 3 recombinations 0.28 eV (22%) too high. In rev-vdW-DF2, 29 differences between them of over 0.2 eV (0.87 on average) were 58% off, and 86% had the right sign. So rev-vdW-DF2 missed our pass mark (0.2 eV and 25%, with differences under 50% off and 85% right in sign). RPBE met it. Trends between faces are barely tested. No measured case had a halogen, a precursor or a large ligand, or was on Mo or a silicide. That check is of clean faces. Among spectators only two values were checked, water's binding among O on Ru and CO's barrier to burning among O on Rh (with 0.44 of a layer, against the measured 0.5), and the mean absolute error was 0.18 eV (20% of the mean size) in rev-vdW-DF2, 0.33 (37%) in r²SCAN+rVV10, 0.18 (21%) in optB88-vdW and 0.27 (30%) in RPBE. These are too few for a pass."], "members": [{"member": "none", "note": "The Ir–C distance is already 2.60 Å in the minimum before this saddle, which is past what counts as a bond. ", "rev-vdW-DF2": -4.37, "r²SCAN+rVV10": -5.09, "optB88-vdW": -4.24, "RPBE": -1.43}, {"member": "(MeCp)*, 3 in the cell, or 1.6 a nm² (MeCp is methylcyclopentadienyl, C6H7)", "note": "Its own record lists doubts.", "rev-vdW-DF2": -1.86, "r²SCAN+rVV10": -2.51, "optB88-vdW": -1.76, "RPBE": 2.14}, {"member": "H*, 10 in the cell, or 5.5 a nm²", "note": "The Ir–C distance is already 2.66 Å in the minimum before this saddle, which is past what counts as a bond. Its own record lists doubts.", "rev-vdW-DF2": -3.21, "r²SCAN+rVV10": -3.86, "optB88-vdW": -3.03, "RPBE": 0.03}, {"member": "O*, 14 in the cell, or 7.7 a nm²", "note": "The reactants are still whole on both sides of this saddle, so it only changes how they're bound. Its own record lists doubts.", "rev-vdW-DF2": -1.35, "r²SCAN+rVV10": -1.77, "optB88-vdW": -1.69, "RPBE": 0.4}], "agreement": {"margin": 0.05, "all methods but RPBE": {"on_each_member's_sign": {"agree": 4, "disagree": 0}, "on_each_pair's_order": {"agree": 6, "disagree": 0}}, "all methods": {"on_each_member's_sign": {"agree": 1, "disagree": 2, "too_close_to_tell": 1}, "on_each_pair's_order": {"agree": 5, "disagree": 1}}, "r²SCAN+rVV10 against rev-vdW-DF2": {"on_each_member's_sign": {"agree": 4, "disagree": 0}, "on_each_pair's_order": {"agree": 6, "disagree": 0}, "mean_difference": -0.61, "mean_absolute_difference_as_percent_of_the_mean_size": 22.6, "mean_absolute_difference_in_changes_between_members_as_percent_of_their_mean_size": 8.6}, "optB88-vdW against rev-vdW-DF2": {"on_each_member's_sign": {"agree": 4, "disagree": 0}, "on_each_pair's_order": {"agree": 6, "disagree": 0}, "mean_difference": 0.0175, "mean_absolute_difference_as_percent_of_the_mean_size": 7.0, "mean_absolute_difference_in_changes_between_members_as_percent_of_their_mean_size": 15.3}, "RPBE against rev-vdW-DF2": {"on_each_member's_sign": {"agree": 1, "disagree": 2, "too_close_to_tell": 1}, "on_each_pair's_order": {"agree": 5, "disagree": 1}, "mean_difference": 2.98, "mean_absolute_difference_as_percent_of_the_mean_size": 110.6, "mean_absolute_difference_in_changes_between_members_as_percent_of_their_mean_size": 67.7}}}]}